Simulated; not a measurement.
{"formula": "CaAsN", "space_group": "P2_1/m", "property": "electric field gradients and quadrupole couplings", "method": {"name": "r²SCAN", "program": "dft", "known_error": "In our tests on 74 crystals, 83 quadrupole couplings of various elements lay typically 10% from the measured ones, and within 25% four times in five, though small ones can be far off."}, "notes": ["The gradients are for atoms at rest. Vzz is the tensor's principal value of largest size. A coupling is the size of eQVzz/h, for the isotope's tabulated quadrupole moment Q (Stone, IAEA, INDC(NDS)-0833, 2021)."], "caution": "Some of these results are doubtful; see the notes after them.", "values": {"sites": {"Ca": {"Vzz_1e21_V_per_m2": 3.11, "asymmetry": 0.48, "isotope": "43Ca", "quadrupole_coupling_size_MHz": 3.07, "highest_NQR_line_MHz": 0.642}, "As": {"Vzz_1e21_V_per_m2": -14.7, "asymmetry": 0.38, "Vzz_axis": "at 42° to its shortest bond (to N)", "isotope": "75As", "quadrupole_coupling_size_MHz": 110, "highest_NQR_line_MHz": 56.4}, "N": {"Vzz_1e21_V_per_m2": 6.41, "asymmetry": 0.02, "isotope": "14N", "quadrupole_coupling_size_MHz": 3.17, "highest_NQR_line_MHz": 2.39}}}, "structure": {"cell": {"a": 5.061, "b": 3.932, "c": 5.582, "beta": 97.69}, "sites": [["Ca", "2e", 0.2294, 0.25, 0.3848], ["As", "2e", 0.6712, 0.25, 0.0547], ["N", "2e", 0.7361, 0.25, 0.3788]], "relaxed_in": "r²SCAN", "starting_structure": "a calculated one from the Alexandria database"}, "ground_state": {"method": "r²SCAN", "program": "dft", "energy_above_hull_meV_per_atom": 68, "magnetic_order": "none"}, "notes_on_the_results": {"notes": ["By Löwdin's projections, As's p orbital along the axis of Vzz holds 1.17 electrons, and the two across it 0.99 each on average. These counts move charge from anions to cations, so they compare only between sites with like neighbours, and to about 0.03 electron. In our tests an imbalance of under 0.2 electron followed the gradient poorly.", "At Ca and N, a coarser mesh of k-points may change the gradient by up to a quarter, or by 0.04 × 10²¹ V/m² where it is small.", "The remaining notes are on the crystal's structure and ground state.", "The ground state's bands, in r²SCAN, touch or overlap only slightly, and that functional can close a real gap."]}, "run_times": {"this_property": ["r²SCAN single point with electric field gradients, 2 runs (6 atoms): 8 s (1,584 k-points) and 21 s (3,600 k-points) on 16 vCPUs (AMD EPYC).", "r²SCAN single point (6 atoms, 756 k-points): 27 s on 4 vCPUs (AMD EPYC).", "Together these used 9.5 vCPU-minutes."]}}